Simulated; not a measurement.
{"formula": "IrCu4Zn3", "space_group": "Immm", "property": "electric field gradients and quadrupole couplings", "method": {"name": "r²SCAN", "program": "dft", "known_error": "These runs use's own PAW data, which differ from the ground state's."}, "notes": ["The gradients are for atoms at rest. Vzz is the tensor's principal value of largest size. A coupling is the size of eQVzz/h, for the isotope's tabulated quadrupole moment Q (Stone, IAEA, INDC(NDS)-0833, 2021). A site's number counts its element's sites in the structure's order.", "Spin–orbit coupling is left out, which can move the gradients at and beside Ir. In our tests it moved some heavy elements' by next to nothing, and Bi's in Bi₂Se₃ by over half."], "values": {"sites": {"Ir": {"Vzz_1e21_V_per_m2": 9.29, "asymmetry": 0.46, "Vzz_axis": "along a", "isotope": "191Ir", "quadrupole_coupling_size_MHz": 183, "highest_NQR_line_MHz": 94.9}, "Cu1": {"Vzz_1e21_V_per_m2": -0.86, "asymmetry": 0.58, "isotope": "63Cu", "quadrupole_coupling_size_MHz": 4.55, "highest_NQR_line_MHz": 2.4}, "Cu2": {"Vzz_1e21_V_per_m2": 4.27, "asymmetry": 0.21, "isotope": "63Cu", "quadrupole_coupling_size_MHz": 22.7, "highest_NQR_line_MHz": 11.4}, "Zn1": {"Vzz_1e21_V_per_m2": 6.42, "asymmetry": 0.11, "isotope": "67Zn", "quadrupole_coupling_size_MHz": 18.9, "highest_NQR_line_MHz": 5.66}, "Zn2": {"Vzz_1e21_V_per_m2": 3.64, "asymmetry": 0.19, "isotope": "67Zn", "quadrupole_coupling_size_MHz": 10.7, "highest_NQR_line_MHz": 3.2}}}, "structure": {"cell": {"a": 3.524, "b": 3.761, "c": 15.101}, "sites": [["Ir", "2a", 0, 0, 0], ["Cu", "4i", 0, 0, 0.2468], ["Cu", "4j", 0.5, 0, 0.3711], ["Zn", "2c", 0.5, 0.5, 0], ["Zn", "4j", 0.5, 0, 0.13]], "relaxed_in": "r²SCAN", "starting_structure": "a calculated one from the Alexandria database"}, "ground_state": {"method": "r²SCAN", "program": "dft", "energy_above_hull_meV_per_atom": 14, "magnetic_order": "none"}, "notes_on_the_results": {"notes": ["By Löwdin's projections in the DFT code, Ir's d orbitals hold 8.61 electrons, and dxy + dx²−y² − (dxz + dyz)/2 − dz² is 0.00, with z along the axis of Vzz. These counts move charge from anions to cations, so they compare only between sites with like neighbours, and to about 0.03 electron. A positive imbalance makes Vzz more positive, but uneven p orbitals, which aren't counted, often outweigh it.", "The gradient at Ir is less sure than the known error says.", "At Cu1, Cu2, Zn1 and Zn2, a coarser mesh of k-points may change the gradient by up to a quarter, or by 0.04 × 10²¹ V/m² where it is small."]}, "run_times": {"this_property": ["r²SCAN single point with electric field gradients (8 atoms, 4,096 k-points): 73 s on 4 vCPUs (Intel Xeon).", "r²SCAN single point with electric field gradients on a coarser k-mesh as a check (8 atoms, 1,944 k-points): 77 s on 4 vCPUs (Intel Xeon).", "r²SCAN single point (8 atoms, 1,125 k-points): 51 s on 4 vCPUs (AMD EPYC).", "Together these used 13 vCPU-minutes."]}}